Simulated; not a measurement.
{"formula": "Dy2TiO5", "space_group": "Pnma", "property": "infrared spectrum", "method": {"name": "r²SCAN, from the harmonic vibrations at Γ and the Born charges", "program": "our DFT code", "known_error": "In our tests of r²SCAN on 200 measured infrared and Raman lines of 41 crystals, half of the frequencies were within 1.6% and nine in ten within 7%, soft ones worst, but no intensity was compared with a measurement; none of those tests used our PAW files with 4f in the core."}, "notes": ["By symmetry, the optical modes are 16Ag + 8B1g + 16B2g + 8B3g, seen in Raman spectra alone; 15B1u + 7B2u + 15B3u, seen in infrared spectra alone; and 8Au, seen in neither.", "Only a few kinds of bond are examined in naming a mode's motion, so it may also stretch others.", "The lines are at their harmonic, transverse frequencies. Stability away from Γ wasn't calculated. Intensities are areas, averaged over directions and for a mole of the formula as it's written. A relative one has the largest as 100, and is null where symmetry forbids the line. Brackets give the direction of the field that is absorbed. Only the main shares of the kinetic energy are given.", "The remaining notes are on the crystal's structure and ground state.", "Dy is calculated as trivalent, with its 4f electrons held in the core, so their moment and levels are left out. Its PAW file is pslibrary's, regenerated with an added f projector that was set by agreement with VASP.", "The gap in r²SCAN is usually too narrow, but the 4f levels that are left out, above all Pr's and Tb's, can really lie inside a wide gap, and make the real one narrower still."], "caution": "The crystal's structure or ground state is in some doubt; see the notes after the results.", "structure": {"cell": {"a": 10.326, "b": 3.681, "c": 11.233}, "sites": [["Dy", "4c", 0.1159, 0.25, 0.2237], ["Dy", "4c", 0.1364, 0.25, 0.5559], ["Ti", "4c", 0.1734, 0.25, 0.8809], ["O", "4c", 0.006, 0.25, 0.846], ["O", "4c", 0.2242, 0.25, 0.043], ["O", "4c", 0.2557, 0.25, 0.7297], ["O", "4c", 0.264, 0.25, 0.3836], ["O", "4c", 0.4937, 0.25, 0.105]], "relaxed_in": "r²SCAN", "starting_structure": "a calculated one from the Materials Project"}, "values": {"infrared_active_lines": 37, "strongest_line_cm-1": 340, "its_intensity_km_per_mol": 1487, "total_intensity_km_per_mol": 7937, "highest_polar_longitudinal_frequency_cm-1": 885, "lines": [{"frequency_cm-1": 74, "symmetry": "Ag", "relative_intensity": null, "raman_active": true, "kinetic_energy": "Dy 66%, Ti 17%, O 17%"}, {"frequency_cm-1": 78, "symmetry": "Ag", "relative_intensity": null, "raman_active": true, "kinetic_energy": "Dy 82%"}, {"frequency_cm-1": 81, "symmetry": "B2g", "relative_intensity": null, "raman_active": true, "kinetic_energy": "Dy 76%, O 18%"}, {"frequency_cm-1": 83, "symmetry": "B3g", "relative_intensity": null, "raman_active": true, "kinetic_energy": "Dy 85%"}, {"frequency_cm-1": 84, "symmetry": "Au", "relative_intensity": null, "raman_active": false, "kinetic_energy": "Dy 91%"}, {"frequency_cm-1": 88, "symmetry": "B1u (∥ c)", "relative_intensity": 0, "raman_active": false, "kinetic_energy": "Dy 87%"}, {"frequency_cm-1": 88, "symmetry": "B1g", "relative_intensity": null, "raman_active": true, "kinetic_energy": "Dy 78%"}, {"frequency_cm-1": 102, "symmetry": "B3u (∥ a)", "relative_intensity": 0, "raman_active": false, "kinetic_energy": "Dy 94%"}, {"frequency_cm-1": 103, "symmetry": "Au", "relative_intensity": null, "raman_active": false, "kinetic_energy": "Dy 95%"}, {"frequency_cm-1": 106, "symmetry": "B1g", "relative_intensity": null, "raman_active": true, "kinetic_energy": "Dy 95%"}, {"frequency_cm-1": 108, "symmetry": "B2u (∥ b)", "relative_intensity": 0, "raman_active": false, "kinetic_energy": "Dy 94%"}, {"frequency_cm-1": 109, "symmetry": "Ag", "relative_intensity": null, "raman_active": true, "kinetic_energy": "Dy 91%"}, {"frequency_cm-1": 112, "symmetry": "B3g", "relative_intensity": null, "raman_active": true, "kinetic_energy": "Dy 95%"}, {"frequency_cm-1": 115, "symmetry": "B3u (∥ a)", "relative_intensity": 0, "raman_active": false, "kinetic_energy": "Dy 80%"}, {"frequency_cm-1": 120, "symmetry": "B1u (∥ c)", "relative_intensity": 0, "raman_active": false, "kinetic_energy": "Dy 73%, O 21%"}, {"frequency_cm-1": 127, "symmetry": "B2g", "relative_intensity": null, "raman_active": true, "kinetic_energy": "Dy 89%"}, {"frequency_cm-1": 141, "symmetry": "B3u (∥ a)", "relative_intensity": 0, "raman_active": false, "kinetic_energy": "Dy 75%, O 19%"}, {"frequency_cm-1": 143, "symmetry": "B2g", "relative_intensity": null, "raman_active": true, "kinetic_energy": "Dy 79%"}, {"frequency_cm-1": 160, "symmetry": "B2g", "relative_intensity": null, "raman_active": true, "kinetic_energy": "Dy 89%"}, {"frequency_cm-1": 164, "symmetry": "B1u (∥ c)", "relative_intensity": 1, "raman_active": false, "kinetic_energy": "Dy 92%"}, {"frequency_cm-1": 166, "symmetry": "Au", "relative_intensity": null, "raman_active": false, "kinetic_energy": "Ti 81%, O 17%"}, {"frequency_cm-1": 167, "symmetry": "B3g", "relative_intensity": null, "raman_active": true, "kinetic_energy": "Ti 74%, O 15%"}, {"frequency_cm-1": 172, "symmetry": "Ag", "relative_intensity": null, "raman_active": true, "kinetic_energy": "Dy 49%, O 41%"}, {"frequency_cm-1": 175, "symmetry": "B2u (∥ b)", "relative_intensity": 0, "raman_active": false, "kinetic_energy": "Ti 66%, Dy 23%"}, {"frequency_cm-1": 178, "symmetry": "B1g", "relative_intensity": null, "raman_active": true, "kinetic_energy": "Ti 68%, Dy 22%"}, {"frequency_cm-1": 193, "symmetry": "Ag", "relative_intensity": null, "raman_active": true, "kinetic_energy": "Dy 55%, O 32%"}, {"frequency_cm-1": 197, "symmetry": "B3u (∥ a)", "relative_intensity": 6, "raman_active": false, "kinetic_energy": "O 51%, Dy 34%, Ti 15%"}, {"frequency_cm-1": 206, "symmetry": "B1u (∥ c)", "relative_intensity": 15, "raman_active": false, "kinetic_energy": "O 66%, Dy 29%"}, {"frequency_cm-1": 218, "symmetry": "B2g", "relative_intensity": null, "raman_active": true, "kinetic_energy": "Dy 43%, O 43%"}, {"frequency_cm-1": 229, "symmetry": "B1u (∥ c)", "relative_intensity": 0, "raman_active": false, "kinetic_energy": "O 48%, Ti 34%, Dy 18%"}, {"frequency_cm-1": 235, "symmetry": "B3u (∥ a)", "relative_intensity": 30, "raman_active": false, "kinetic_energy": "O 48%, Dy 28%, Ti 24%"}, {"frequency_cm-1": 239, "symmetry": "B2g", "relative_intensity": null, "raman_active": true, "kinetic_energy": "O 68%, Ti 24%"}, {"frequency_cm-1": 241, "symmetry": "Ag", "relative_intensity": null, "raman_active": true, "kinetic_energy": "O 54%, Dy 23%, Ti 23%"}, {"frequency_cm-1": 250, "symmetry": "B1u (∥ c)", "relative_intensity": 9, "raman_active": false, "kinetic_energy": "O 60%, Ti 25%, Dy 15%"}, {"frequency_cm-1": 252, "symmetry": "Ag", "relative_intensity": null, "raman_active": true, "kinetic_energy": "O 67%, Ti 18%"}, {"frequency_cm-1": 268, "symmetry": "B2u (∥ b)", "relative_intensity": 55, "raman_active": false, "kinetic_energy": "O 92%"}, {"frequency_cm-1": 270, "symmetry": "B2g", "relative_intensity": null, "raman_active": true, "kinetic_energy": "O 63%, Ti 36%"}, {"frequency_cm-1": 271, "symmetry": "Au", "relative_intensity": null, "raman_active": false, "kinetic_energy": "O 93%"}, {"frequency_cm-1": 272, "symmetry": "Ag", "relative_intensity": null, "raman_active": true, "kinetic_energy": "O 82%"}, {"frequency_cm-1": 279, "symmetry": "B3u (∥ a)", "relative_intensity": 0, "raman_active": false, "kinetic_energy": "O 63%, Ti 35%"}, {"frequency_cm-1": 291, "symmetry": "B2g", "relative_intensity": null, "raman_active": true, "kinetic_energy": "O 73%, Ti 22%"}, {"frequency_cm-1": 297, "symmetry": "B3g", "relative_intensity": null, "raman_active": true, "kinetic_energy": "O 92%"}, {"frequency_cm-1": 301, "symmetry": "B3u (∥ a)", "relative_intensity": 18, "raman_active": false, "kinetic_energy": "O 95%"}, {"frequency_cm-1": 303, "symmetry": "B1g", "relative_intensity": null, "raman_active": true, "kinetic_energy": "O 98%"}, {"frequency_cm-1": 314, "symmetry": "Au", "relative_intensity": null, "raman_active": false, "kinetic_energy": "O 93%"}, {"frequency_cm-1": 318, "symmetry": "B1u (∥ c)", "relative_intensity": 33, "raman_active": false, "kinetic_energy": "O 87%"}, {"frequency_cm-1": 318, "symmetry": "B3g", "relative_intensity": null, "raman_active": true, "kinetic_energy": "O 93%"}, {"frequency_cm-1": 321, "symmetry": "B2u (∥ b)", "relative_intensity": 3, "raman_active": false, "kinetic_energy": "O 95%"}, {"frequency_cm-1": 331, "symmetry": "B1u (∥ c)", "relative_intensity": 0, "raman_active": false, "kinetic_energy": "O 99%"}, {"frequency_cm-1": 334, "symmetry": "B1g", "relative_intensity": null, "raman_active": true, "kinetic_energy": "O 93%"}, {"frequency_cm-1": 340, "symmetry": "B2u (∥ b)", "relative_intensity": 100, "raman_active": false, "kinetic_energy": "O 85%"}, {"frequency_cm-1": 343, "symmetry": "B3u (∥ a)", "relative_intensity": 0, "raman_active": false, "kinetic_energy": "O 86%"}, {"frequency_cm-1": 357, "symmetry": "B3u (∥ a)", "relative_intensity": 1, "raman_active": false, "kinetic_energy": "O 92%"}, {"frequency_cm-1": 367, "symmetry": "B3g", "relative_intensity": null, "raman_active": true, "kinetic_energy": "O 91%"}, {"frequency_cm-1": 375, "symmetry": "Au", "relative_intensity": null, "raman_active": false, "kinetic_energy": "O 91%"}, {"frequency_cm-1": 384, "symmetry": "B1g", "relative_intensity": null, "raman_active": true, "kinetic_energy": "O 93%"}, {"frequency_cm-1": 387, "symmetry": "Ag", "relative_intensity": null, "raman_active": true, "kinetic_energy": "O 98%"}, {"frequency_cm-1": 391, "symmetry": "B2g", "relative_intensity": null, "raman_active": true, "kinetic_energy": "O 97%"}, {"frequency_cm-1": 396, "symmetry": "B2g", "relative_intensity": null, "raman_active": true, "kinetic_energy": "O 87%"}, {"frequency_cm-1": 398, "symmetry": "B1u (∥ c)", "relative_intensity": 14, "raman_active": false, "kinetic_energy": "O 77%, Ti 22%"}, {"frequency_cm-1": 401, "symmetry": "Ag", "relative_intensity": null, "raman_active": true, "kinetic_energy": "O 97%"}, {"frequency_cm-1": 409, "symmetry": "B3u (∥ a)", "relative_intensity": 16, "raman_active": false, "kinetic_energy": "O 92%"}, {"frequency_cm-1": 437, "symmetry": "B1g", "relative_intensity": null, "raman_active": true, "kinetic_energy": "O 98%"}, {"frequency_cm-1": 441, "symmetry": "Au", "relative_intensity": null, "raman_active": false, "kinetic_energy": "O 97%"}, {"frequency_cm-1": 455, "symmetry": "B2g", "relative_intensity": null, "raman_active": true, "kinetic_energy": "O 86%"}, {"frequency_cm-1": 461, "symmetry": "Ag", "relative_intensity": null, "raman_active": true, "kinetic_energy": "O 70%, Ti 29%"}, {"frequency_cm-1": 462, "symmetry": "B1u (∥ c)", "relative_intensity": 43, "raman_active": false, "kinetic_energy": "O 62%, Ti 37%"}, {"frequency_cm-1": 475, "symmetry": "B2u (∥ b)", "relative_intensity": 7, "raman_active": false, "kinetic_energy": "O 99%"}, {"frequency_cm-1": 476, "symmetry": "B3g", "relative_intensity": null, "raman_active": true, "kinetic_energy": "O 99%"}, {"frequency_cm-1": 476, "symmetry": "B1u (∥ c)", "relative_intensity": 6, "raman_active": false, "kinetic_energy": "O 91%"}, {"frequency_cm-1": 477, "symmetry": "Ag", "relative_intensity": null, "raman_active": true, "kinetic_energy": "O 91%"}, {"frequency_cm-1": 489, "symmetry": "B2g", "relative_intensity": null, "raman_active": true, "kinetic_energy": "O 96%"}, {"frequency_cm-1": 500, "symmetry": "B3u (∥ a)", "relative_intensity": 7, "raman_active": false, "kinetic_energy": "O 87%"}, {"frequency_cm-1": 514, "symmetry": "Ag", "relative_intensity": null, "raman_active": true, "kinetic_energy": "O 86%"}, {"frequency_cm-1": 519, "symmetry": "B1u (∥ c)", "relative_intensity": 0, "raman_active": false, "kinetic_energy": "O 97%"}, {"frequency_cm-1": 521, "symmetry": "B2g", "relative_intensity": null, "raman_active": true, "kinetic_energy": "O 96%"}, {"frequency_cm-1": 553, "symmetry": "B3u (∥ a)", "relative_intensity": 0, "raman_active": false, "kinetic_energy": "O 94%"}, {"frequency_cm-1": 572, "symmetry": "Ag", "relative_intensity": null, "raman_active": true, "kinetic_energy": "O 84%, Ti 16%", "motion": "stretches Ti–O"}, {"frequency_cm-1": 572, "symmetry": "B1u (∥ c)", "relative_intensity": 59, "raman_active": false, "kinetic_energy": "O 84%, Ti 16%", "motion": "stretches Ti–O"}, {"frequency_cm-1": 611, "symmetry": "B3g", "relative_intensity": null, "raman_active": true, "kinetic_energy": "O 97%", "motion": "stretches Ti–O"}, {"frequency_cm-1": 611, "symmetry": "B2u (∥ b)", "relative_intensity": 27, "raman_active": false, "kinetic_energy": "O 97%", "motion": "stretches Ti–O"}, {"frequency_cm-1": 617, "symmetry": "B1g", "relative_intensity": null, "raman_active": true, "kinetic_energy": "O 97%", "motion": "stretches Ti–O"}, {"frequency_cm-1": 618, "symmetry": "Au", "relative_intensity": null, "raman_active": false, "kinetic_energy": "O 97%", "motion": "stretches Ti–O"}, {"frequency_cm-1": 625, "symmetry": "B3u (∥ a)", "relative_intensity": 38, "raman_active": false, "kinetic_energy": "O 78%, Ti 22%", "motion": "stretches Ti–O"}, {"frequency_cm-1": 669, "symmetry": "B2g", "relative_intensity": null, "raman_active": true, "kinetic_energy": "O 85%", "motion": "stretches Ti–O"}, {"frequency_cm-1": 675, "symmetry": "Ag", "relative_intensity": null, "raman_active": true, "kinetic_energy": "O 82%, Ti 18%", "motion": "stretches Ti–O"}, {"frequency_cm-1": 701, "symmetry": "B1u (∥ c)", "relative_intensity": 0, "raman_active": false, "kinetic_energy": "O 97%", "motion": "stretches Ti–O"}, {"frequency_cm-1": 716, "symmetry": "B2g", "relative_intensity": null, "raman_active": true, "kinetic_energy": "O 80%, Ti 19%", "motion": "stretches Ti–O"}, {"frequency_cm-1": 718, "symmetry": "B3u (∥ a)", "relative_intensity": 2, "raman_active": false, "kinetic_energy": "O 85%", "motion": "stretches Ti–O"}, {"frequency_cm-1": 800, "symmetry": "Ag", "relative_intensity": null, "raman_active": true, "kinetic_energy": "O 83%, Ti 17%", "motion": "stretches Ti–O"}, {"frequency_cm-1": 827, "symmetry": "B3u (∥ a)", "relative_intensity": 35, "raman_active": false, "kinetic_energy": "O 78%, Ti 22%", "motion": "stretches Ti–O"}, {"frequency_cm-1": 839, "symmetry": "B2g", "relative_intensity": null, "raman_active": true, "kinetic_energy": "O 77%, Ti 23%", "motion": "stretches Ti–O"}, {"frequency_cm-1": 862, "symmetry": "B1u (∥ c)", "relative_intensity": 3, "raman_active": false, "kinetic_energy": "O 76%, Ti 24%", "motion": "stretches Ti–O"}]}, "ground_state": {"method": "r²SCAN", "program": "our DFT code", "energy_above_hull_meV_per_atom": 0, "magnetic_order_without_4f_moments": "none"}, "notes_on_the_results": {"notes": ["The Born charges, as means over directions and each element's atoms, are 3.91 for Dy, 4.45 for Ti and −2.46 for O. A line's dipole needn't follow from the mean Born charges, since their principal values run from −3.99 to −1.07 for O.", "The remaining notes are on the crystal's structure and ground state.", "Learned potentials relaxed some other structures of this formula and put them higher, and DFT didn't calculate them, so one may still be lower."]}, "run_times": {"this_property": ["Our DFT code, r²SCAN DFPT Γ-point phonons, permittivity and Born charges with their ground state (32 atoms, 24 k-points, 128-point k-mesh for the field's response in a reduced basis): 18 min on 16 vCPUs (AMD EPYC)."]}}